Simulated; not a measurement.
{"formula": "ErPdIn", "space_group": "P-62m", "property": "phonon-limited electrical resistivity", "method": {"name": "Harmonic phonons and their coupling to the electrons by linear response in r²SCAN, without spin–orbit coupling, and then the Boltzmann equation, whose result our own script scales to the converged plasma energy", "program": "our DFT code", "known_error": "In our tests it gave 0.35 to 1.6 times the measured resistivities of 37 compounds, and typically 0.85 times, but no crystal in those tests has 4f moments."}, "notes": ["The mesh of phonons stands for a supercell 11 Å wide. The electrons' smearing of 0.4 eV, with which the phonons were calculated, can hide a weak charge-density wave. For the sums over the Fermi surface, the phonons and their coupling were interpolated onto a much denser mesh.", "The resistivity that is given without an axis is the inverse of the conductivity's mean over directions, the mean free path is a mean too, and the plasma energy a root mean square.", "In our tests on 20 superconductors, λ in r²SCAN was typically 1.5 times the value inferred from experiment.", "The remaining notes are on the crystal's structure and ground state.", "Er is calculated as trivalent, with its 4f electrons held in the core, so their moment and levels are left out. Its PAW file is pslibrary's, regenerated with an added f projector that was set by agreement with VASP."], "caution": "Some of these results are doubtful; see the notes after them.", "structure": {"cell": {"a": 7.653, "c": 3.757}, "sites": [["Er", "3f", 0.4069, 0, 0], ["Pd", "1a", 0, 0, 0], ["Pd", "2d", "1/3", "2/3", 0.5], ["In", "3g", 0.7387, 0, 0.5]], "relaxed_in": "r²SCAN", "starting_structure": "a calculated one from the Materials Project"}, "values": {"resistivity_300K_microohm_cm": 48, "resistivity_by_axis_300K_microohm_cm": {"a": 74, "c": 28}, "resistivity_rise_300K_percent_per_K": 0.34, "resistivity_77K_microohm_cm": 10, "resistivity_of_8nm_wire_along_best_of_three_axes_300K_microohm_cm": 32, "current_weighted_mean_free_path_300K_nm": 4.4, "drude_lifetime_300K_fs": 6.7, "electronic_thermal_conductivity_by_wiedemann_franz_300K_W_per_m_K": 15, "plasma_energy_eV": 3.9, "plasma_energy_by_axis_eV": {"a": 3.0, "c": 5.3}, "root_mean_square_fermi_speed_1e6_m_per_s": 0.39, "states_of_both_spins_at_fermi_level_per_eV_per_atom": 0.81, "electron_phonon_coupling_lambda": 0.69, "transport_electron_phonon_coupling": 0.7, "phonon_energy_below_which_half_of_the_transport_coupling_lies_meV": 10, "phonon_energy_below_which_half_of_the_resistivity_at_77K_lies_meV": 9.2}, "ground_state": {"method": "r²SCAN", "program": "our DFT code", "energy_above_hull_meV_per_atom": 0, "magnetic_order_without_4f_moments": "none"}, "notes_on_the_results": {"notes": ["The density of states is averaged over much less than 0.1 eV, and a mean over that range differs from it.", "In μΩ cm, the resistivity is 1207 times the transport coupling, λ_tr, over the square of the plasma energy in eV, times 0.98 for how fully 300 K excites the phonons, and times 0.88 for the rest: the current favours the states that scatter least, and the bands change within kT of the Fermi level. The rise with temperature and the value at 77 K are by Ziman's formula, which at 77 K lay 10 to 80% above the full Boltzmann equation in our tests.", "The wire is a square one along c, the best of three directions at right angles, whose walls scatter every electron diffusely. Wires in other directions may differ: in our two tests on cubic metals, they gave up to 7% more in NiAl, and about twice as much in ReO₃.", "The mean free path isn't scaled to the converged plasma energy, and its convergence with the mesh for the Fermi surface wasn't checked. With an eighth of the points on the mesh for the Fermi surface, the resistivity comes out 2% lower, and changes by up to 4% along single directions, and the wire's differs by 4%. The full mesh's density of states is within 3% of the converged one. The phonons' own mesh wasn't refined. At q = (0, 0, 0.5) and q = (0.5, 0, 0.5) in the reciprocal axes of the cell that is given, where a distortion would double the primitive cell, the phonons are merely interpolated, so an instability there could be missed.", "The Fermi level lies on a narrow peak, where the density of states is 33% above its mean over about 0.2 eV either way. The smeared phonons don't feel that peak, and scattering would wash it out, so λ may be too high. Spin fluctuations are left out, and if they are strong here they would add to the resistivity. The 4f moments of Er, which would scatter the carriers too, are left out.", "The remaining notes are on the crystal's structure and ground state.", "Learned potentials relaxed some other structures of this formula and put them higher, and DFT didn't calculate them, so one may still be lower."]}, "run_times": {"this_property": ["Our DFT code, r²SCAN single point, 2 runs (9 atoms): 10 s (54 k-points) and 20 s (637 k-points) on 4 vCPUs (AMD EPYC).", "Our DFT code, r²SCAN relaxation (9 atoms, 250 k-points, 7 steps): 42 s on 4 vCPUs (AMD EPYC).", "Our DFT code, r²SCAN relaxation (9 atoms, 637 k-points, 5 steps): 17 s on 16 vCPUs (AMD EPYC).", "Our DFT code, r²SCAN DFPT electron–phonon coupling with its ground state, Boltzmann resistivity and Eliashberg equations (9 atoms, 324 k-points, 12-point q-mesh, 6,144-point fine k- and q-mesh): 13 min on 60 vCPUs (Intel Xeon).", "Together these used 13 vCPU-hours."]}}